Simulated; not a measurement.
{"material": "amorphous Hf₅₉Al₄₁ oxide", "family": "amorphous high-κ oxides", "design": {"base": "Hf", "second": "Al", "second_percent": 41, "third": null, "third_percent": 0, "fourth": null, "fourth_percent": 0, "nitrogen": 0}, "nominal_atomic_percent": {"Al": 14.67, "Hf": 21.11, "O": 64.22}, "method": "One cell of this glass, which learned potentials quenched from the melt and DFT then relaxed. One cell's values scatter about the glass's. Springs kept the hot anions from pairing. So fast a quench leaves more disorder than a real glass has, and the composition may really crystallise or unmix. VASP then calculated the cells in r²SCAN+rVV10 at one k-point, without spin. A cell counts as relaxed if no force is over 0.15 eV/Å. A learned potential proposes how the ions follow a strain or a field, and directions in which it slides are pinned. That can leave one cell's modulus a fifth too high. The moduli are Voigt's averages, an upper bound. Neighbours are counted within 1.32 times the cation's usual distance to its three nearest anions, and their means are over the cations. The mean bond length averages each kind of bond's median. The formation energy is from the elements' crystals and molecules, whose runs had their own cutoff and k-meshes, with no correction. The electrons' responses are plain r²SCAN's. The spectrum is of independent electrons on a finer mesh, with the empty bands raised by HSE06's shift. Tauc's line is fitted where α is 30,000 to 200,000 per cm, and no gap is given where it ends well below the cells' lowest transitions. The index is at 633 nm, from ε∞ in a finite field, with that spectrum's dispersion.", "check_against_measurements": {"summary": "Against measurements on dense films and bulk glasses of oxides and oxynitrides, this method's mean error, and its root-mean-square error in a change, were: density 1% low and 5% (45 cases); Young's modulus 18% low and 21% (29 cases); index 1% high and 3% (34 cases); dielectric constant κ 3% low and 37% (76 cases); Tauc gap 13% low and 23% (31 cases, and 1 with no value). Over amorphous materials of all sorts, they were 1% high and 2% for 50 bond lengths, and 1% high and 13% for 53 coordination numbers. No formation energy or thermal conductivity was compared.", "properties": {"density": {"bar": "met", "least_change_taken_as_resolved": "12%"}, "Young's modulus": {"bar": "missed, with an error in a change of 21% (23% among films), against a bar of 11% and 64% for predicting no change", "least_change_taken_as_resolved": "26%"}, "refractive index": {"bar": "missed, with an error in a change of 4.1% among films, against a bar of 3.5% and 19% for predicting no change", "least_change_taken_as_resolved": "7%"}, "dielectric constant κ": {"bar": "missed, with an error in a change of 37% (45% among films), against a bar of 15% and 90% for predicting no change", "least_change_taken_as_resolved": "57%"}, "Tauc gap": {"bar": "missed, with an error in a change of 23%, against a bar of 9% and 39% for predicting no change", "least_change_taken_as_resolved": "26%"}, "mean bond length": {"bar": "missed, with an error in a change of 2.7% among films, against a bar of 2% and 22% for predicting no change", "least_change_taken_as_resolved": "4%"}, "mean coordination number": {"bar": "missed, with an error in a change of 13% (15% among films), against a bar of 10% and 69% for predicting no change", "least_change_taken_as_resolved": "17%"}}}, "atoms_in_the_cell": {"Al": 14, "Hf": 21, "O": 63}, "density_g_per_cm3": 7.52, "youngs_modulus_gpa": 165.077, "mean_coordination": 5.771, "mean_bond_length_angstrom": 2.016, "formation_energy_ev_per_atom": -3.536, "static_dielectric_constant": 16.486, "refractive_index": 1.961, "tauc_gap_ev": 5.804, "bulk_modulus_gpa": 138.476, "shear_modulus_gpa": 63.427, "electronic_dielectric_constant": 3.752, "hse06_gap_between_levels_at_gamma_ev": 5.776, "failures": [], "structure_from_the_learned_potential": {"cubic_cell_side_angstrom": 10.463, "positions_angstrom": {"Al": [[7.148, 6.843, 6.955], [9.41, 2.881, 3.318], [3.779, 3.777, 3.187], [3.0, 9.382, 1.696], [6.916, 5.837, 9.447], [7.613, 3.503, 0.371], [1.498, 1.81, 2.821], [0.519, 7.354, 2.604], [5.021, 2.807, 10.358], [0.072, 4.304, 5.364], [5.8, 3.507, 7.969], [4.899, 8.547, 10.189], [2.427, 5.729, 4.474], [6.07, 2.507, 2.441]], "Hf": [[8.212, 9.202, 9.123], [10.436, 7.363, 6.457], [4.747, 0.549, 4.338], [2.718, 0.923, 9.957], [7.728, 4.066, 5.751], [8.035, 0.915, 6.25], [4.589, 5.96, 1.162], [2.089, 9.453, 4.816], [2.369, 2.32, 5.824], [8.495, 8.629, 4.03], [0.74, 7.546, 9.587], [0.828, 10.416, 7.806], [5.029, 0.349, 7.443], [1.151, 4.691, 1.258], [10.428, 10.334, 0.965], [2.668, 4.591, 8.77], [3.681, 7.78, 7.08], [10.186, 2.968, 8.522], [7.2, 0.019, 1.295], [8.079, 5.466, 2.541], [5.386, 6.855, 4.242]], "O": [[7.864, 5.324, 0.461], [8.642, 0.392, 10.444], [9.7, 1.251, 7.454], [8.628, 3.025, 9.577], [9.206, 7.08, 2.81], [9.499, 4.0, 6.774], [4.943, 2.593, 3.774], [6.137, 4.083, 9.704], [6.826, 2.646, 6.82], [1.0, 5.752, 5.652], [8.277, 2.309, 4.708], [7.575, 7.34, 8.596], [1.443, 5.919, 3.033], [3.824, 7.851, 1.083], [9.688, 8.591, 10.461], [1.588, 3.335, 7.379], [0.447, 8.199, 4.424], [4.201, 1.694, 6.071], [10.244, 1.503, 2.391], [2.984, 5.242, 0.26], [5.562, 7.226, 6.342], [2.647, 6.64, 8.412], [6.272, 6.378, 2.316], [0.634, 6.613, 0.842], [0.83, 4.139, 9.781], [7.133, 10.37, 7.918], [8.983, 9.977, 5.311], [0.67, 1.256, 9.574], [6.435, 1.954, 0.69], [3.343, 7.126, 5.092], [6.553, 8.428, 3.943], [9.128, 4.628, 4.28], [1.68, 8.562, 6.772], [4.629, 8.97, 8.448], [2.84, 0.607, 8.003], [3.281, 2.811, 10.024], [4.923, 3.737, 1.567], [6.192, 0.722, 2.878], [10.416, 6.424, 8.174], [9.866, 4.151, 1.991], [1.24, 8.905, 2.072], [0.578, 2.875, 4.445], [8.487, 7.215, 5.845], [2.928, 4.032, 4.809], [3.666, 9.431, 3.351], [6.652, 5.335, 4.598], [1.968, 0.643, 1.443], [1.263, 0.495, 5.905], [9.863, 8.951, 7.868], [6.978, 5.145, 7.549], [3.99, 5.595, 3.193], [5.443, 6.716, 9.949], [5.25, 1.877, 8.766], [8.764, 9.763, 2.338], [7.635, 3.344, 2.307], [2.295, 3.293, 2.284], [4.108, 10.171, 0.394], [4.277, 4.31, 7.723], [6.591, 9.069, 0.094], [1.583, 9.4, 9.673], [2.602, 1.089, 4.021], [3.856, 9.596, 5.922], [6.181, 0.214, 5.673]]}}, "structure_relaxed_by_dft": {"cubic_cell_side_angstrom": 10.427, "positions_angstrom": {"Al": [[7.111, 6.821, 6.926], [9.445, 2.932, 3.393], [3.768, 3.771, 3.223], [3.009, 9.372, 1.686], [6.869, 5.812, 9.406], [7.54, 3.508, 0.403], [1.517, 1.83, 2.874], [0.511, 7.332, 2.546], [4.96, 2.789, 10.338], [0.196, 4.156, 5.62], [5.735, 3.473, 7.93], [4.877, 8.514, 10.143], [2.405, 5.699, 4.459], [6.046, 2.505, 2.45]], "Hf": [[8.214, 9.164, 9.128], [10.398, 7.301, 6.406], [4.766, 0.538, 4.331], [2.7, 0.889, 9.877], [7.682, 4.046, 5.723], [8.045, 0.91, 6.21], [4.567, 5.919, 1.134], [2.1, 9.363, 4.743], [2.413, 2.213, 5.896], [8.499, 8.602, 4.013], [0.797, 7.55, 9.494], [0.829, 10.329, 7.71], [5.113, 0.353, 7.393], [1.147, 4.686, 1.257], [10.359, 10.391, 1.024], [2.576, 4.595, 8.697], [3.675, 7.786, 7.037], [10.1, 2.896, 8.546], [7.124, 0.008, 1.295], [8.033, 5.441, 2.593], [5.357, 6.877, 4.186]], "O": [[7.79, 5.313, 0.471], [8.561, 0.412, 0.007], [9.682, 1.198, 7.444], [8.532, 3.005, 9.561], [9.166, 7.064, 2.764], [9.355, 3.951, 6.858], [4.951, 2.605, 3.793], [6.047, 4.077, 9.661], [6.787, 2.597, 6.812], [0.993, 5.724, 5.617], [8.25, 2.282, 4.688], [7.568, 7.298, 8.567], [1.468, 5.929, 2.988], [3.796, 7.826, 1.067], [9.766, 8.67, 10.426], [1.387, 3.469, 7.169], [0.413, 8.151, 4.38], [4.296, 1.687, 6.042], [10.227, 1.555, 2.417], [2.945, 5.238, 0.21], [5.532, 7.216, 6.294], [2.68, 6.631, 8.369], [6.225, 6.393, 2.284], [0.626, 6.608, 0.792], [0.829, 4.026, 9.762], [7.156, 10.329, 7.9], [9.005, 9.884, 5.363], [0.618, 1.142, 9.607], [6.388, 1.953, 0.705], [3.291, 7.156, 5.042], [6.548, 8.435, 3.896], [9.156, 4.577, 4.361], [1.671, 8.511, 6.698], [4.592, 9.008, 8.418], [2.666, 0.936, 7.845], [3.226, 2.788, 9.993], [4.883, 3.73, 1.569], [6.182, 0.736, 2.89], [0.059, 6.329, 8.132], [9.823, 4.183, 2.021], [1.248, 8.906, 2.077], [0.607, 2.813, 4.496], [8.445, 7.169, 5.819], [2.926, 4.006, 4.836], [3.704, 9.387, 3.328], [6.677, 5.368, 4.528], [1.986, 0.665, 1.437], [1.231, 0.428, 5.802], [9.868, 8.821, 7.893], [6.873, 5.124, 7.505], [3.977, 5.582, 3.19], [5.387, 6.703, 9.872], [5.205, 1.833, 8.764], [8.722, 9.781, 2.358], [7.585, 3.365, 2.316], [2.288, 3.309, 2.305], [4.132, 10.157, 0.406], [4.158, 4.174, 7.658], [6.583, 8.991, 0.087], [1.797, 9.327, 9.423], [2.659, 1.096, 4.027], [3.843, 9.599, 5.923], [6.23, 0.154, 5.639]]}}, "run_times": ["melt and quench on the learned potential PET-MAD-S 1.6 (with VASP's single points, to correct its pressure), 4 runs (98 atoms): 2,858 to 3,148 s each on 4 vCPUs (Intel Xeon).", "r²SCAN+rVV10 relaxation in VASP, 6 runs (98 to 103 atoms): 214 to 661 s each on 16 vCPUs (AMD EPYC, Intel Xeon).", "r²SCAN response to a field in VASP, 4 runs (98 to 103 atoms): 679 to 1,653 s each on 16 vCPUs (AMD EPYC).", "r²SCAN+rVV10 force constants in VASP, 4 runs (98 to 103 atoms): 515 to 835 s each on 16 vCPUs (AMD EPYC, Intel Xeon).", "r²SCAN+rVV10 elastic constants in VASP, 6 runs (98 to 103 atoms): 695 to 1,142 s each on 16 vCPUs (AMD EPYC, Intel Xeon).", "HSE06 levels in VASP, 4 runs (98 to 103 atoms): 125 to 181 s each on 16 vCPUs (AMD EPYC, Intel Xeon).", "r²SCAN optical spectrum in VASP, 4 runs (98 to 103 atoms): 430 to 606 s each on 16 vCPUs (AMD EPYC).", "melt and quench on the learned potential PET-MAD-S 1.6, 2 runs (103 atoms): 4,311 to 4,903 s each on 4 vCPUs (Intel Xeon)."]}